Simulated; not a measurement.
{"formula": "Al4GeS7", "space_group": "Pmn2_1", "property": "electric field gradients and quadrupole couplings", "method": {"name": "r²SCAN", "program": "dft", "known_error": "In our tests on 74 crystals, 83 quadrupole couplings of various elements lay typically 10% from the measured ones, and within 25% four times in five, though small ones can be far off."}, "notes": ["The gradients are for atoms at rest. Vzz is the tensor's principal value of largest size. A coupling is the size of eQVzz/h, for the isotope's tabulated quadrupole moment Q (Stone, IAEA, INDC(NDS)-0833, 2021). A site's number counts its element's sites in the structure's order.", "The remaining notes are on the crystal's structure and ground state.", "The gap in r²SCAN is typically 20 to 30% too narrow, by our tests."], "structure": {"cell": {"a": 15.062, "b": 6.283, "c": 6.061}, "sites": [["Al", "4b", 0.1219, 0.1763, 0], ["Al", "4b", 0.2497, 0.3281, 0.4698], ["Ge", "2a", 0, 0.6766, 0.6667], ["S", "2a", 0, 0.324, 0.8476], ["S", "4b", 0.1165, 0.825, 0.9052], ["S", "4b", 0.1253, 0.1848, 0.3623], ["S", "4b", 0.2456, 0.3288, 0.8528]], "relaxed_in": "r²SCAN", "starting_structure": "a calculated one from the Alexandria database"}, "values": {"sites": {"Al1": {"Vzz_1e21_V_per_m2": -1.76, "asymmetry": 0.07, "Vzz_axis": "towards a neighbouring S", "isotope": "27Al", "quadrupole_coupling_size_MHz": 6.24, "highest_NQR_line_MHz": 1.87}, "Al2": {"Vzz_1e21_V_per_m2": -2.32, "asymmetry": 0.46, "Vzz_axis": "towards a neighbouring S", "isotope": "27Al", "quadrupole_coupling_size_MHz": 8.23, "highest_NQR_line_MHz": 2.38}, "Ge": {"Vzz_1e21_V_per_m2": -6.47, "asymmetry": 0.3, "isotope": "73Ge", "quadrupole_coupling_size_MHz": 30.7, "highest_NQR_line_MHz": 5.08}, "S1": {"Vzz_1e21_V_per_m2": -12.5, "asymmetry": 0.42, "isotope": "33S", "quadrupole_coupling_size_MHz": 21.0, "highest_NQR_line_MHz": 10.8}, "S2": {"Vzz_1e21_V_per_m2": -12.1, "asymmetry": 0.4, "isotope": "33S", "quadrupole_coupling_size_MHz": 20.3, "highest_NQR_line_MHz": 10.4}, "S3": {"Vzz_1e21_V_per_m2": -7.57, "asymmetry": 0.78, "isotope": "33S", "quadrupole_coupling_size_MHz": 12.7, "highest_NQR_line_MHz": 6.97}, "S4": {"Vzz_1e21_V_per_m2": -7.4, "asymmetry": 0.19, "isotope": "33S", "quadrupole_coupling_size_MHz": 12.4, "highest_NQR_line_MHz": 6.25}}}, "ground_state": {"method": "r²SCAN", "program": "dft", "energy_above_hull_meV_per_atom": 56, "magnetic_order": "none"}, "notes_on_the_results": {"notes": ["By Löwdin's projections, Al1's p orbital along the axis of Vzz holds 0.55 electrons, and the two across it 0.51 each on average; Al2's p orbital along the axis of Vzz holds 0.55 electrons, and the two across it 0.51 each on average. These counts move charge from anions to cations, so they compare only between sites with like neighbours, and to about 0.03 electron. In our tests an imbalance of under 0.2 electron followed the gradient poorly."]}, "run_times": {"this_property": ["r²SCAN single point with electric field gradients (24 atoms, 72 k-points): 12 s on 16 vCPUs (AMD EPYC).", "r²SCAN single point (24 atoms, 72 k-points): 19 s on 16 vCPUs (AMD EPYC).", "Together these used 8.3 vCPU-minutes."]}}